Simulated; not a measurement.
{"formula": "Ba3SiO", "space_group": "Pnma", "property": "effective masses", "method": {"name": "r²SCAN+rVV10 without spin–orbit coupling or phonons, as the bare bands' conductivity masses, averaged over each edge's carriers at 300 K", "program": "Our DFT code and BoltzTraP2 26.3.1", "known_error": "In our tests against HSE06 with spin–orbit coupling, r²SCAN's mean masses were 8% off for the electrons of 12 semiconductors and 13% off for the holes of nine, which were mostly too light."}, "notes": ["A carrier's mass is the harmonic mean over directions.", "The distance to the next band is the least at one k-point, among the states within 0.1 eV of the edge.", "Coordinates of k are in the reciprocal axes of the conventional cell."], "caution": "The crystal's structure or ground state is in some doubt; see the notes after the results.", "structure": {"cell": {"a": 7.575, "b": 10.687, "c": 7.505}, "sites": [["Ba", "4c", 0.0147, 0.25, 0.0728], ["Ba", "8d", 0.2161, 0.0379, 0.7154], ["Si", "4c", 0.4698, 0.25, 0.9905], ["O", "4a", 0, 0, 0]], "relaxed_in": "r²SCAN+rVV10", "starting_structure": "a calculated one from the Materials Project"}, "values": {"electron_mass_mₑ": 0.48, "electron_masses_by_direction_mₑ": {"along b": 0.26, "along a": 0.61, "along c": 1.1}, "electron_density_of_states_mass_mₑ": 0.51, "effective_density_of_conduction_states_at_300_K_per_cm3": 9.2e+18, "conduction_bottom_at": "Γ", "distance_to_the_next_conduction_band_eV": 0.1, "hole_mass_mₑ": 0.69, "hole_masses_by_direction_mₑ": {"along c": 0.55, "along b": 0.79, "along a": 0.82}, "hole_density_of_states_mass_mₑ": 2.1, "effective_density_of_valence_states_at_300_K_per_cm3": 7.9e+19, "valence_top_at": "near k = (0, 0.09, 0)", "distance_to_the_next_valence_band_eV": 0.0}, "ground_state": {"method": "r²SCAN+rVV10", "program": "our DFT code", "energy_above_hull_meV_per_atom": 0, "magnetic_order": "none"}, "notes_on_the_results": {"notes": ["The remaining notes are on the crystal's structure and ground state.", "Only estimates put some other structures of this formula higher, so one may still be lower. They rest on stored DFT results in our DFT code's r²SCAN and VASP's r²SCAN, shifted by a fit to the scale of our DFT code's r²SCAN+rVV10. Only the shift depends on structures that a learned potential relaxed.", "In r²SCAN+rVV10, a gap as narrow as this crystal's is often half the real one, or less."]}, "run_times": {"this_property": ["Our DFT code, r²SCAN+rVV10 single point with band energies, 6 runs (20 atoms, 36 k-points): from 9 s (bands at 26 k-points) to 82 s (bands at 260 k-points) on 16 vCPUs, summing to 4.0 min.", "Our DFT code, r²SCAN+rVV10 single point with band energies (20 atoms, 36 k-points, bands at 1 k-point): 22 s on 4 vCPUs (AMD EPYC).", "BoltzTraP2, band interpolation and Boltzmann transport (20 atoms, 9 bands, 643 irreducible k-points): 11 s on 4 vCPUs (AMD EPYC).", "Together these used 67 vCPU-minutes."]}}